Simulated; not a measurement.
{"formula": "Cs2LiRhH6", "space_group": "P-3m1", "property": "refractive index and optical absorption", "method": {"name": "r²SCAN by independent particles, moved to HSE06's gap, without excitons, local fields, phonons or spin–orbit coupling", "program": "dft", "known_error": "In our tests on 54 crystals with direct gaps over 1.2 eV, it missed the refractive index measured below the gap by 3% on average, while Abbe numbers were about a quarter too high, and absorption near the edge was often only half the measured."}, "notes": ["If this gap lies between the filled and the empty d levels of Rh, excitations within that shell can absorb light far below it.", "The onsets share the error of HSE06's gap. In our tests on 13 compounds of Ru, Rh or Os without moments, to which it gave under 2.3 eV, HSE06's gap was always wider than the measured one, by 0.35 eV on average.", "The remaining notes are on the crystal's structure and ground state.", "The gap in r²SCAN is typically 20 to 30% too narrow, by our tests."], "caution": "Some of these results are doubtful; see the notes after them.", "values": {"refractive_index_at_long_wavelengths": 1.8, "electronic_permittivity": 3.23, "refractive_index_at_589_nm": 1.84, "refractive_index_at_589_nm_by_polarisation": {"across c": 1.83, "along c": 1.86}, "birefringence_at_long_wavelengths": 0.022, "birefringence_at_589_nm": 0.027, "abbe_number": 26, "onset_of_direct_absorption_at_1_per_μm_eV": 4.96, "onset_above_band_gap_eV": 0.33, "onset_of_direct_absorption_at_10_per_μm_eV": 5.56, "direct_absorption_at_589_nm_per_μm": 0, "efficiency_of_an_ideal_solar_cell_0.5_μm_thick_by_direct_absorption_percent": 0.0}, "structure": {"cell": {"a": 6.269, "c": 4.919}, "sites": [["Cs", "2d", "1/3", "2/3", 0.2383], ["Li", "1a", 0, 0, 0], ["Rh", "1b", 0, 0, 0.5], ["H", "6i", 0.1253, 0.8747, 0.6975]], "relaxed_in": "r²SCAN", "starting_structure": "a calculated one, made by putting other elements into a structure from the Materials Project or the Crystallography Open Database and relaxing it with the learned potential PET-OMat"}, "ground_state": {"method": "r²SCAN", "program": "dft", "energy_above_hull_meV_per_atom": 0, "magnetic_order": "none"}, "notes_on_the_results": {"notes": ["Every transition is moved up by 1.16 eV, which makes the least direct gap 4.67 eV, as in HSE06. The band gap in HSE06 is 4.63 eV, and without phonons nothing is absorbed between the two.", "The transition across r²SCAN's least direct gap, at M, is forbidden or nearly so: its Kane energy 2|p|²/m is under 0.01 eV. The first transition at that point whose mean Kane energy is 1 eV or more lies 1.38 eV higher.", "Some polarisation reaches 1 per μm at 4.93 eV, and at 5.05 eV all of them do, a spread of 0.12 eV. By axis, it is first reached at 5.05 eV across c and 4.93 eV along c.", "Up to 12 eV, the mean ε₂, smoothed by 0.1 eV, has peaks of 6.6 at 5.8 eV, 4.9 at 6.6 eV, 3.2 at 7.5 eV and 2.7 at 10.7 eV.", "Spin–orbit coupling, which is left out, narrows the band gap by 0.08 eV, and may move the onsets by as much."]}, "run_times": {"this_property": ["HSE06 single point with band energies (10 atoms, 36 k-points, bands at 2 k-points): 8 s on 16 vCPUs (Intel Xeon).", "r²SCAN single point with independent-particle optics (10 atoms, 150 k-points, 62 bands, k·p interpolation between the k-points): 16 s on 4 vCPUs (Intel Xeon).", "r²SCAN single point with independent-particle optics (10 atoms, 150 k-points, 1 k-point for the optics, 25 empty bands): 7 s on 4 vCPUs (Intel Xeon).", "Together these used 3.7 vCPU-minutes."]}}